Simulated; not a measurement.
{"subject": "Diffusion of one Rh adatom at a B step (with a triangular microfacet), with Sn in every second site of its edge, of Rh(111)", "series": ["Rh adatoms at a B step (with a triangular microfacet) of Rh(111), with a solute in its edge, in which the solute changes"], "substrate": "The cell has Rh₉₄Sn₂ and one adatom, in 10.69 × 12.54 Å at 90°, and is 24.7 Å high. It was cut from the fcc crystal (a = 3.780 Å in PBEsol), with close-packed rows along x, and its lowest 48 atoms are held. The slab is the vicinal (3 3 2) face, whose straight steps have no kinks and lie only five or six rows apart. The added element's arrangement is a chosen model, and wasn't compared with others, such as mixed, clustered or misfitted ones. The clean slab was relaxed in each semilocal method, also from one random shake, which found nothing lower by over 0.02 eV. No other reconstruction was tried, whatever the real face does.", "method": {"PBEsol": "Plane-wave PAW in the DFT code, with a cutoff of 420 eV (the middle of a smooth one), 3 × 3 k-points centred on Γ, Gaussian smearing of 0.15 eV extrapolated to zero, and a dipole correction. Spin is collinear, with a free moment. Each site and saddle is converged to 0.03 eV/Å on DFT's own forces, and each saddle's DFT curvature along its path is negative or nearly zero, unless a doubt says otherwise. Forces had an SCF tolerance of 1e-6 eV an atom, which is looser than the default. Each energy had the default, and the program's search for lower electronic states. In a magnetic slab that search keeps the order of the slab's moments.", "r²SCAN+rVV10": "Converged in the same way at its own lattice constant (+0.2%), with a cutoff of 450 eV. Its points began at PBEsol's, and it had no search of its own for other sites or paths.", "RPBE": "Converged in the same way at its own lattice constant (+1.9%), with a cutoff of 420 eV. Its points began at PBEsol's, and it had no search of its own for other sites or paths.", "search": "The learned potential PET-MAD-S v1.6.0 and then PET-OMAD-S v1.0.0, corrected to this case's 51 PBEsol points, proposed the structures. From 21 unlike places it found 8 sites and traced 10 paths between sites, and 6 exchanges with one surface atom, of which DFT followed the lowest if it came within about 0.6 eV of the hops. Every energy here is DFT's, but which sites a saddle joins, and the stability of each point in other directions, rest on that corrected potential.", "left_out": "The energies have no zero-point or thermal part, and no spin–orbit coupling. The cell is neutral, and the surface has no defects but those named."}, "known_errors": ["Against 5 measured barriers along steps, r²SCAN+rVV10's median error is 35% (0.27 eV), and against 10 measured Ehrlich–Schwoebel barriers it is 0.15 eV (120% of their mean size), with 0.68 eV the worst. PBEsol's are 39% and 136%, and RPBE's 30% and 98%. Always guessing the median measured value would err by 18% and 0.05 eV (44%), so both miss our marks. It was noticed afterwards that one measured descent probably counts from a trap at the step's brink. Counted so, r²SCAN+rVV10's median error falls to 0.10 eV (85%), which still misses. Real steps have kinks, at which descent can be easier. On flat faces, mostly of metals, r²SCAN+rVV10's barriers have a median error of 26% against 87 measurements, which misses our mark of 20%.", "Against 26 measured adsorption energies of metal atoms, nearly all on metals, r²SCAN+rVV10's median error is 26% (0.53 eV; always guessing the measured median gives 15%), and it binds too strongly in 21. That misses our mark of 10%.", "A harder search from other starts, begun on another potential, was made for 7 random cases of this sort (1 slower one had not ended, and may do worse). It changed none of 27 barriers by over 0.03 eV, and 1 more had a value in only one of the searches. Rearranged structures are only met by chance, and it met one over 0.1 eV below the usual search's lowest in none of those cases.", "In 4 random cases at steps, one more layer with a finer k-mesh and more vacuum changed barriers by a mean of 0.02 eV (4% of their mean size) and at most 0.05 eV, and adsorption energies by a mean of 0.01 eV (1% or less of their mean size) and at most 0.01 eV. It changed one case's Ehrlich–Schwoebel barriers by more, from +0.09 to -0.06 eV by a hop, and from -0.07 to -0.16 by exchange. Wider terraces weren't tried. "], "meanings": "An adsorption energy is from the clean slab and the free atom, and is negative where the atom binds. The terrace's hop runs along the step, between the first and second rows behind the edge's own. A barrier for descending counts from the lowest site at the brink, or from the terrace's if the brink has none. An Ehrlich–Schwoebel barrier is the descent's saddle less that of the terrace's hop. In an exchange the adatom takes the place of an atom of the edge, and pushes it out to the step's foot. Exchange on the terrace and along the foot isn't covered, though on some (100) faces it is the terrace's easier move.", "doubts": ["Some of these results are doubtful; see the notes after them."], "energies_eV": {"barrier for hopping on the terrace": {"PBEsol": 0.194, "r²SCAN+rVV10": 0.186, "RPBE": 0.166}, "barrier for hopping along the step's foot": {"PBEsol": 0.676, "r²SCAN+rVV10": 0.651, "RPBE": 0.573}, "barrier for descending by a hop": {"PBEsol": 0.831, "r²SCAN+rVV10": 0.785, "RPBE": 0.614}, "Ehrlich–Schwoebel barrier, by a hop": {"PBEsol": 0.761, "r²SCAN+rVV10": 0.793, "RPBE": 0.567}, "barrier for descending by exchange": {"PBEsol": 0.136, "r²SCAN+rVV10": 0.15, "RPBE": 0.092}, "Ehrlich–Schwoebel barrier, by exchange": {"PBEsol": 0.066, "r²SCAN+rVV10": 0.159, "RPBE": 0.045}, "energy at the step's foot, from the terrace": {"PBEsol": -0.988, "r²SCAN+rVV10": -0.879, "RPBE": -0.75}, "adsorption energy at the step's foot": {"PBEsol": -5.881, "r²SCAN+rVV10": -5.028, "RPBE": -4.353}, "adsorption energy in the rearranged structure": {"PBEsol": -6.444}}, "agreement_between_methods": ["The barrier for hopping along the step's foot spans 0.103 eV among these 3 methods, or 16% of their mean size.", "The adsorption energy at the step's foot spans 1.528 eV among these 3 methods, or 30% of their mean size.", "Of descent by a hop and descent by exchange, descent by exchange is lower in PBEsol, r²SCAN+rVV10 and RPBE.", "They agree on the sign of each energy that more than one of them gives."], "rates_per_second": {"about": "At 25, 100, 250 and 400 °C, for crossing one copy of that saddle from the site that its barrier counts from, by transition-state theory with no tunnelling or recrossing. Every method takes PBEsol's prefactors, which treat the adatom alone, on a held slab, as a quantum harmonic oscillator. The prefactors haven't been checked against measurements, and an error of 0.1 eV in a barrier changes a rate 49-fold at 25 °C and 5.6-fold at 400 °C.", "hopping on the terrace": {"prefactor": "2.1e12, 2.1e12, 2.1e12, 2.1e12 (from vibrations of 2.5, 2.9 and 5.9 THz at the site, and 3.4 and 5.9 THz across the saddle)", "note": "The barrier is under 3 kT from 400 °C in RPBE. The motion is then no longer by separate hops, and the rate is only a scale.", "PBEsol": "1.1e9, 5.1e9, 2.9e10, 7.6e10", "r²SCAN+rVV10": "1.5e9, 6.6e9, 3.5e10, 8.7e10", "RPBE": "3.4e9, 1.2e10, 5.4e10, 1.2e11", "fastest_over_slowest": "3, 2.4, 1.9, 1.6"}, "hopping along the step's foot": {"prefactor": "1.9e12, 1.9e12, 1.9e12, 1.9e12 (from vibrations of 2.4, 3.7 and 5.3 THz at the site, and 4.4 and 5.7 THz across the saddle)", "PBEsol": "7.0e0, 1.4e3, 5.7e5, 1.6e7", "r²SCAN+rVV10": "1.8e1, 3.0e3, 1.0e6, 2.5e7", "RPBE": "3.8e2, 3.4e4, 5.6e6, 9.6e7", "fastest_over_slowest": "55, 25, 9.8, 5.9"}, "descending by a hop": {"prefactor": "1.5e12, 1.5e12, 1.5e12, 1.5e12 (from vibrations of 1.8, 3.1 and 6.0 THz at the site, and 3.9 and 6.0 THz across the saddle)", "PBEsol": "1.3e-2, 8.7e0, 1.4e4, 8.8e5", "r²SCAN+rVV10": "7.8e-2, 3.6e1, 4.0e4, 1.9e6", "RPBE": "6.1e1, 7.4e3, 1.8e6, 3.7e7", "fastest_over_slowest": "4.7e3, 8.5e2, 1.2e2, 42"}, "descending by exchange": {"prefactor": "2.1e12, 2.1e12, 2.1e12, 2.1e12 (assumed to be that for hopping on the terrace, so these rates may be tenfold off or more)", "note": "The barrier is under 3 kT from 100 °C in RPBE, and from 400 °C in PBEsol and r²SCAN+rVV10. The motion is then no longer by separate hops, and the rate is only a scale.", "PBEsol": "1.1e10, 3.1e10, 1.0e11, 2.1e11", "r²SCAN+rVV10": "6.3e9, 2.0e10, 7.7e10, 1.6e11", "RPBE": "6.0e10, 1.2e11, 2.8e11, 4.4e11", "fastest_over_slowest": "9.6, 6.1, 3.6, 2.7"}}, "sites_and_saddles_in_PBEsol": {"terrace site": {"nearest_neighbours_A": "1 Rh at 2.43, 1 Rh at 2.44, 1 Rh at 2.48", "distance_beyond_the_edge's_row_A": -3.89, "height_over_the_edge's_row_A": 1.89, "most_displaced_atom_of_the_slab": "Rh, by 0.09 Å", "adatom's_Bader_charge_e": 0.01, "adatom's_Hirshfeld_moment_muB": 0.0, "change_in_the_work_function_eV": -0.31, "atoms_around_the_adatom_A": "Rh 0.00 0.00 0.00; Rh -1.41 -0.38 -1.94; Rh 1.41 -0.41 -1.94; Rh 0.01 1.94 -1.54; Rh 0.00 -2.62 -2.35; Rh 2.65 1.89 -1.57; Rh -2.71 1.88 -1.56; Rh 0.00 0.79 -3.94"}, "saddle on the terrace": {"energy_over_the_terrace_site_eV": 0.194, "nearest_neighbours_A": "1 Rh at 2.39, 1 Rh at 2.40, 1 Rh at 2.83", "distance_beyond_the_edge's_row_A": -3.4, "height_over_the_edge's_row_A": 1.92, "most_displaced_atom_of_the_slab": "Rh, by 0.14 Å", "adatom's_Bader_charge_e": 0.0, "adatom's_Hirshfeld_moment_muB": 0.28, "cell's_moment_muB": 0.51, "change_in_the_work_function_eV": -0.29, "adatom's_rough_share_of_the_motion_along_the_path": 0.95, "atoms_around_the_adatom_A": "Rh 0.00 0.00 0.00; Rh -0.67 -0.92 -2.10; Rh 0.77 1.52 -1.70; Rh -1.87 1.37 -1.63; Rh 2.03 -0.80 -2.02; Rh -0.60 3.71 -1.29; Rh -3.30 -0.82 -2.07; Rh 0.73 -3.11 -2.48; Rh 3.45 1.41 -1.69; Rh 0.74 0.30 -4.07"}, "site at the brink": {"energy_over_the_terrace_site_eV": 0.124, "nearest_neighbours_A": "2 Rh at 2.42, 1 Rh at 2.60", "distance_beyond_the_edge's_row_A": -1.85, "height_over_the_edge's_row_A": 1.95, "most_displaced_atom_of_the_slab": "Rh, by 0.09 Å", "adatom's_Bader_charge_e": -0.02, "adatom's_Hirshfeld_moment_muB": 0.0, "change_in_the_work_function_eV": -0.31, "atoms_around_the_adatom_A": "Rh 0.00 0.00 0.00; Rh -1.39 -0.13 -1.97; Rh 1.39 -0.13 -1.97; Rh 0.00 2.09 -1.55; Rh 0.00 -2.37 -2.34; Sn 2.68 2.26 -1.37; Sn -2.68 2.26 -1.37; Rh 0.00 1.09 -3.97"}, "saddle of the descent by a hop": {"energy_over_the_terrace_site_eV": 0.955, "nearest_neighbours_A": "1 Rh at 2.32, 1 Sn at 2.49", "distance_beyond_the_edge's_row_A": 1.05, "height_over_the_edge's_row_A": 1.73, "most_displaced_atom_of_the_slab": "Sn, by 0.13 Å", "adatom's_Bader_charge_e": -0.15, "adatom's_Hirshfeld_moment_muB": 0.0, "change_in_the_work_function_eV": -0.29, "adatom's_rough_share_of_the_motion_along_the_path": 0.99, "atoms_around_the_adatom_A": "Rh 0.00 0.00 0.00; Rh 1.12 -0.74 -1.89; Sn -1.76 -0.65 -1.63; Rh -0.28 -3.00 -2.26; Rh -0.29 0.48 -3.79; Sn 3.72 -0.67 -1.64"}, "saddle of the descent by exchange": {"energy_over_the_terrace_site_eV": 0.26, "nearest_neighbours_A": "1 Rh at 2.40, 1 Sn at 2.49, 1 Rh at 2.60", "distance_beyond_the_edge's_row_A": -0.93, "height_over_the_edge's_row_A": 1.9, "most_displaced_atom_of_the_slab": "Sn, by 0.35 Å", "adatom's_Bader_charge_e": -0.16, "adatom's_Hirshfeld_moment_muB": 0.0, "change_in_the_work_function_eV": -0.28, "adatom's_rough_share_of_the_motion_along_the_path": 0.78, "atoms_around_the_adatom_A": "Rh 0.00 0.00 0.00; Rh 0.40 -1.08 -2.10; Sn -1.15 1.62 -1.50; Rh 1.62 1.18 -1.67; Rh -2.31 -0.98 -2.04; Rh 3.02 -1.06 -2.09; Rh -0.99 0.16 -4.04"}, "site at the step's foot": {"energy_over_the_terrace_site_eV": -0.988, "nearest_neighbours_A": "1 Rh at 2.53, 1 Rh at 2.54, 1 Rh at 2.57, 1 Rh at 2.65, 1 Sn at 2.69", "distance_beyond_the_edge's_row_A": 2.32, "height_over_the_edge's_row_A": -0.07, "most_displaced_atom_of_the_slab": "Sn, by 0.10 Å", "adatom's_Bader_charge_e": -0.1, "adatom's_Hirshfeld_moment_muB": 0.0, "change_in_the_work_function_eV": -0.08, "atoms_around_the_adatom_A": "Rh 0.00 0.00 0.00; Rh 1.21 1.20 -1.87; Rh -0.14 -1.09 -2.30; Rh 1.18 -2.26 -0.33; Rh -1.49 1.17 -1.86; Sn -1.55 -2.20 -0.05; Rh 2.54 -1.07 -2.26; Rh -0.14 3.46 -1.49; Rh -2.85 -1.08 -2.27"}, "saddle along the step's foot": {"energy_over_the_terrace_site_eV": -0.312, "nearest_neighbours_A": "1 Rh at 2.44, 1 Sn at 2.50, 2 Rh at 2.62", "distance_beyond_the_edge's_row_A": 1.97, "height_over_the_edge's_row_A": -0.13, "most_displaced_atom_of_the_slab": "Sn, by 0.76 Å", "adatom's_Bader_charge_e": -0.16, "adatom's_Hirshfeld_moment_muB": 0.0, "change_in_the_work_function_eV": -0.1, "adatom's_rough_share_of_the_motion_along_the_path": 0.87, "atoms_around_the_adatom_A": "Rh 0.00 0.00 0.00; Rh 0.00 1.58 -1.85; Sn 0.00 -2.43 0.56; Rh -1.33 -0.75 -2.13; Rh 1.33 -0.75 -2.13; Rh 2.60 -1.96 -0.20; Rh -2.60 -1.96 -0.20; Rh 2.67 1.53 -1.77; Rh -2.67 1.53 -1.77; Rh 0.00 -3.05 -2.54"}, "rearranged structure": {"energy_over_the_terrace_site_eV": -1.551, "nearest_neighbours_A": "1 Rh at 2.58, 2 Rh at 2.62, 1 Rh at 2.63, 1 Rh at 2.64, 1 Rh at 2.66, 1 Rh at 2.67, 1 Sn at 2.75", "distance_beyond_the_edge's_row_A": -0.03, "height_over_the_edge's_row_A": -0.01, "most_displaced_atom_of_the_slab": "Sn, by 2.64 Å, with its neighbours 1 Rh at 2.69, 2 Rh at 2.70, 1 Rh at 2.72, 1 Rh at 2.75 Å", "adatom's_Bader_charge_e": -0.14, "adatom's_Hirshfeld_moment_muB": 0.0, "change_in_the_work_function_eV": -0.02, "atoms_around_the_adatom_A": "Rh 0.00 0.00 0.00; Rh 0.01 -1.05 -2.36; Rh -2.62 0.00 0.00; Rh 1.35 -2.22 -0.37; Rh -1.33 -2.24 -0.37; Rh -1.35 1.26 -1.88; Rh 2.66 0.01 0.03; Rh 1.36 1.22 -1.94; Sn 1.35 2.35 0.50; Rh -2.66 -1.05 -2.34; Rh 2.69 -1.05 -2.34; Rh 0.00 3.53 -1.52"}}, "clean_surface": {"work_function_eV": {"PBEsol": 5.0, "r²SCAN+rVV10": 4.98, "RPBE": 4.71}, "largest_Hirshfeld_moment_of_an_atom_muB": {"PBEsol": 0.0, "r²SCAN+rVV10": 0.77, "RPBE": 0.0}}, "free_atom": {"moment_muB": {"PBEsol": 3.0, "r²SCAN+rVV10": 3.0, "RPBE": 3.0}}, "notes_on_the_results": {"doubts": ["The search met a structure in which the atom has gone beneath the surface, or displaced or reacted with its atoms, and which is 0.56 eV lower in PBEsol. So any barriers are those of a metastable adatom. In PBEsol that structure is the exchange's end.", "At the saddle of the descent by a hop the curvature along the estimated path is +0.28 eV/Å² in RPBE, so it may be a shallow dip beside a slightly higher saddle.", "The clean slab is magnetic in r²SCAN+rVV10 (up to 0.77 μB on an atom), but not in PBEsol and RPBE. That magnetism may be an error of the functional, which its values then carry."]}, "run_times": ["r²SCAN+rVV10 relaxation of a bulk metal in the DFT code (1 atoms): 9 s on 8 vCPUs (AMD EPYC).", "r²SCAN+rVV10 relaxation of a clean slab (96 atoms): 4,612 s on 16 vCPUs (AMD EPYC).", "PBEsol relaxation of a bulk metal in the DFT code (1 atoms): 8 s on 8 vCPUs (AMD EPYC).", "PBEsol relaxation of a clean slab, 2 runs (96 atoms): 262 to 559 s each on 16 vCPUs (Intel Xeon).", "search for sites and paths on the learned potential PET-MAD-S v1.6.0 (97 atoms): 807 s on 8 vCPUs (AMD EPYC).", "PBEsol single points that steer the search in the DFT code, 10 runs (97 atoms): 204 to 588 s each on 16 vCPUs (AMD EPYC, Intel Xeon).", "search for sites and paths on the learned potential PET-OMAD-S v1.0.0, corrected to the DFT points so far, 7 runs (97 atoms): 199 to 439 s each on 8 vCPUs (AMD EPYC, Intel Xeon).", "PBEsol points that settle a minimum, and its search for lower states, in the DFT code, 4 runs (97 atoms): 654 to 1,764 s each on 16 vCPUs (AMD EPYC, Intel Xeon).", "PBEsol points that settle a saddle, and its search for lower states, in the DFT code, 6 runs (97 atoms): 797 to 3,491 s each on 16 vCPUs (AMD EPYC, Intel Xeon).", "PBEsol single point of a clean slab, with the search for lower states, in the DFT code (96 atoms): 434 s on 16 vCPUs (AMD EPYC).", "PBEsol states of a free atom in the DFT code (1 atoms): 15 s on 8 vCPUs (AMD EPYC).", "PBEsol single points for the adatom's vibrations in the DFT code, 6 runs (97 atoms): 232 to 1,992 s each on 16 vCPUs (AMD EPYC, Intel Xeon).", "r²SCAN+rVV10 single point of a clean slab, with the search for lower states, in the DFT code (96 atoms): 1,299 s on 16 vCPUs (Intel Xeon).", "r²SCAN+rVV10 states of a free atom in the DFT code (1 atoms): 35 s on 8 vCPUs (AMD EPYC).", "r²SCAN+rVV10 points that settle a minimum, and its search for lower states, in the DFT code, 3 runs (97 atoms): 684 to 1,133 s each on 32 vCPUs (AMD EPYC, Intel Xeon).", "r²SCAN+rVV10 points that settle a saddle, and its search for lower states, in the DFT code, 6 runs (97 atoms): 801 to 1,492 s each on 32 vCPUs (AMD EPYC, Intel Xeon).", "RPBE relaxation of a bulk metal in the DFT code (1 atoms): 8 s on 8 vCPUs (AMD EPYC).", "RPBE relaxation of a clean slab, 2 runs (96 atoms): 471 to 649 s each on 16 vCPUs (Intel Xeon).", "RPBE single point of a clean slab, with the search for lower states, in the DFT code (96 atoms): 518 s on 16 vCPUs (AMD EPYC).", "RPBE states of a free atom in the DFT code (1 atoms): 13 s on 8 vCPUs (AMD EPYC).", "RPBE points that settle a minimum, and its search for lower states, in the DFT code, 3 runs (97 atoms): 503 to 880 s each on 16 vCPUs (AMD EPYC, Intel Xeon).", "RPBE points that settle a saddle, and its search for lower states, in the DFT code, 6 runs (97 atoms): 674 to 2,617 s each on 16 vCPUs (AMD EPYC, Intel Xeon).", "PBEsol points that settle a saddle, and its search for lower states, in the DFT code (97 atoms): 61 s on one H100."]}